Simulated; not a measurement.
{"formula": "SnS2", "space_group": "R-3m", "property": "large polarons", "method": {"name": "r²SCAN+rVV10, by Fröhlich's model and Feynman's solution of it, from the band masses, the Born charges and the vibrations at Γ, with the response to a field in r²SCAN", "program": "dft", "known_error": "In our tests on six simple semiconductors and halides, the electrons' coupling lay within 20% of the value that follows from measurements in five (listed by Devreese, arXiv:cond-mat/0004497) and was half of it in CuCl (whose measured phonon we took from memory), and holes, edges of d or f bands and compounds of Pb, Bi or Po weren't tested."}, "notes": ["Spin–orbit coupling is left out. Where an edge is made of the levels of Sn, other than s levels, it can change that carrier's mass severalfold, and the other values change with the mass.", "Masses are in electron masses, at the polar phonons' energy from each band edge, and α is the Fröhlich coupling. The model leaves out short-range forces, which can trap a carrier whatever its α.", "Here k is in the reciprocal vectors of the cell that is given.", "The remaining notes are on the crystal's structure and ground state.", "The gap in r²SCAN+rVV10 is typically 20 to 30% too narrow, by our tests."], "values": {"electron_frohlich_coupling": 1.06, "electron_polaron_binding_meV": 39, "electron_polaron_mass_m_e": 0.68, "hole_frohlich_coupling": 1.74, "hole_polaron_binding_meV": 66, "hole_polaron_mass_m_e": 1.8, "mean_longitudinal_polar_phonon_meV": 37}, "structure": {"cell": {"a": 3.661, "c": 53.7}, "sites": [["Sn", "3a", 0, 0, 0], ["Sn", "6c", 0, 0, 0.4445], ["S", "6c", 0, 0, 0.1385], ["S", "6c", 0, 0, 0.2494], ["S", "6c", 0, 0, 0.3606]], "relaxed_in": "r²SCAN+rVV10", "starting_structure": "a calculated one from the Materials Cloud three-dimensional crystals database, as copied in the data set Massive Atomic Diversity"}, "ground_state": {"method": "r²SCAN+rVV10", "program": "dft", "energy_above_hull_meV_per_atom": 0, "magnetic_order": "none"}, "notes_on_the_results": {"notes": ["ε∞ is 6.70 and ε₀ is 13.1, and 1/ε∞ − 1/ε₀, as a mean over directions, is 0.0677. The longitudinal polar modes that screen most lie between 32 and 43 meV.", "Electrons, at the zone-boundary point k = (0, 0.5, 1): the conductivity mass is 0.52, and α uses ⟨√m⟩² = 0.70. Summed over the polar modes, α is 1.06, and with a mean phonon of 37 meV the length √(ħ/2mω) is 12.2 Å. The polaron is bound by 39.4 meV, and its mass is 0.68. With the band's anisotropy, the coupling adds to the polaron's mass, to first order, as α = 1.46 would in a round band. By direction and band, the masses run from about 0.24 to 2.7 or more, so one mass stands for them only roughly.", "Holes, at a point near k = (0.1, 0.1, 0): the conductivity mass is 1.2, and α uses ⟨√m⟩² = 1.7. Summed over the polar modes, α is 1.74, and with a mean phonon of 37 meV the length √(ħ/2mω) is 7.8 Å. The polaron is bound by 66.0 meV, and its mass is 1.8. With the band's anisotropy, the coupling adds to the polaron's mass, to first order, as α = 2.15 would in a round band. By direction and band, the masses run from about 0.64 to 5.0 or more, so one mass stands for them only roughly. At 0.34 Å⁻¹ from this edge the band is still within 0.01 eV of it, where even the heaviest fitted mass would put it 0.09 eV away. So the band is flatter along that way than the model takes it to be, or has another valley there, and these carriers' values are rough.", "Each band within 0.12 eV of an edge is calculated out to 0.4 Å⁻¹ from it, and interpolated smoothly between the calculated directions. The conductivity mass is from the carriers' mean squared speed in those bands, by Boltzmann's weights. Their kT is set to two fifths of the phonons' energy, so that a parabolic band's current would be carried at that energy.", "For the coupling and the range of masses, a band is taken as a parabola in each direction, which understates α and the polaron's mass where it flattens further out. Where it doesn't reach the phonons' energy, the parabola is fitted where it comes nearest to that, and is rough. In the coupling, a split-off band counts by its Boltzmann factor at 300 K, or is left out if it's over 0.04 eV away and flat in some direction. A polaron's mass is the conductivity mass times the factor that Feynman's whole solution gives for the ellipsoid that best fits its band."]}, "run_times": {"this_property": ["r²SCAN+rVV10 finite-difference Γ-point phonons with their ground state (9 atoms, 100 k-points): 66 s on 16 vCPUs (AMD EPYC).", "r²SCAN DFPT permittivity and Born charges with their ground state (9 atoms, 100 k-points, 240-point k-mesh for the field's response in a reduced basis): 2.8 min on 16 vCPUs (AMD EPYC).", "r²SCAN+rVV10 single point with band energies, 2 runs (9 atoms, 49 k-points): 4 s (bands at 98 k-points) and 5 s (bands at 197 k-points) on 16 vCPUs (AMD EPYC).", "r²SCAN+rVV10 single point with band energies, 4 runs (9 atoms, 49 k-points): from 11 s (bands at 1 k-point) to 33 s (bands at 197 k-points) on 4 vCPUs, summing to 70 s.", "Together these used 70 vCPU-minutes."]}}